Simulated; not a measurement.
{"formula": "Co2PaO4", "space_group": "Imma", "property": "refractive index and optical absorption", "method": {"name": "r²SCAN+U by independent particles, moved to HSE06's gap, without excitons, local fields, phonons or spin–orbit coupling", "program": "dft", "known_error": "We have no test on magnets, and in our tests on 54 other crystals with direct gaps over 1.2 eV, it missed the refractive index measured below the gap by 3% on average."}, "notes": ["In a magnet one shift for all transitions is crude, and those within an ion's own shell, which colour many such crystals, are missing. If p, d or f levels of Pa form a band edge, spin–orbit coupling mixes them, which can brighten a weak or forbidden transition, though not one that parity forbids, and can shrink the spread between polarisations. r²SCAN+U misplaces the f levels of Pa, so the transitions from or to them are unreliable.", "Spin–orbit coupling, which is left out, narrows the band gap by an estimated 0.05 eV, and may move the onsets by as much.", "The onsets share the error of HSE06's gap. In our tests on 44 magnetic insulators of 3d metals, HSE06 missed the measured gap, mostly an edge of absorption, by 0.7 eV on average, and was usually too wide.", "The remaining notes are on the crystal's structure and ground state.", "Few compounds of Pa have been made, so a missing competing phase is likelier than usual.", "In our tests on oxides, the gap in r²SCAN with a U missed measured ones by 0.5 eV on average, and was about as often too wide as too narrow.", "r²SCAN+U can choose the wrong magnetic order, or give one to a crystal that really has none.", "With a U, an order of the d orbitals can distort a crystal far more than it really does."], "caution": "The crystal's structure or ground state is in some doubt; see the notes after the results.", "values": {"refractive_index_at_long_wavelengths": 2.65, "electronic_permittivity": 7.05, "refractive_index_at_589_nm": 2.43, "refractive_index_at_589_nm_by_polarisation": {"along a": 2.64, "along b": 2.08, "along c": 2.65}, "birefringence_at_long_wavelengths": 0.131, "birefringence_at_589_nm": 0.568, "abbe_number": null, "onset_of_direct_absorption_at_1_per_μm_eV": 1.57, "onset_above_band_gap_eV": 0.1, "onset_of_direct_absorption_at_10_per_μm_eV": 1.83, "direct_absorption_at_589_nm_per_μm": 29, "efficiency_of_an_ideal_solar_cell_0.5_μm_thick_by_direct_absorption_percent": 29.0}, "structure": {"cell": {"a": 6.885, "b": 6.885, "c": 6.707}, "sites": [["Co", "4a", 0, 0, 0], ["Co", "4c", 0.25, 0.25, 0.25], ["Pa", "4e", 0, 0.25, 0.6377], ["O", "8h", 0, 0.0652, 0.3115], ["O", "8i", 0.1931, 0.25, 0.9445]], "relaxed_in": "r²SCAN+U (U = 2.3 eV on Co)", "starting_structure": "a calculated one from the Alexandria database"}, "ground_state": {"method": "r²SCAN+U", "program": "dft", "energy_above_hull_meV_per_atom": 131, "magnetic_order": "ferromagnetic"}, "notes_on_the_results": {"notes": ["Every transition is moved up by 0.49 eV, which makes the least direct gap 1.47 eV, as in HSE06. That is also its band gap.", "The transition across r²SCAN+U's least direct gap, at Γ, is forbidden or nearly so: its Kane energy 2|p|²/m is under 0.01 eV. No transition at that point up to 3.0 eV higher has a mean Kane energy of 1 eV.", "Some polarisation reaches 1 per μm at 1.55 eV, and at 1.64 eV all of them do, a spread of 0.09 eV. By axis, it is first reached at 1.64 eV along a, 1.57 eV along b and 1.55 eV along c.", "Up to 8 eV, the mean ε₂, smoothed by 0.1 eV, has peaks of 6.7 at 2.0 eV, 3.6 at 3.3 eV, 3.0 at 4.2 eV and 4.9 at 7.3 eV.", "Light of 589 nm lies above the direct gap, so the index there is the real part of a complex one, which we haven't tested and which can change fast with the wavelength. The mean index doesn't rise from 656 nm to 486, where it is 3.55 and 2.46, so it has no Abbe number.", "Sunlight (AM1.5G) offers 30.0 mA/cm² above the band gap of 1.47 eV, of which a film 500 nm thick on a mirror, with no reflection at its front, absorbs 26.9. With only the radiative loss of a perfect absorber with that gap, a film's efficiency would be 29.0%.", "The remaining notes are on the crystal's structure and ground state.", "The crystal's relaxation began in space group I4_1/amd with 14 atoms in the primitive cell, and didn't keep that symmetry.", "The lowest calculated mixture of competing phases rests on the fitted energy of Co, with which that metal's compounds are usually off by 0.1 eV for each of its atoms, and seldom by over 0.3. Alloys and other metal-rich compounds of Co are left out in r²SCAN+U, and one of them might lower the mixture."]}, "run_times": {"this_property": ["HSE06 single point with band energies (14 atoms, 45 k-points, bands at 6 k-points, spin-polarised): 1.7 min on 16 vCPUs (AMD EPYC).", "r²SCAN+U single point with independent-particle optics, 2 runs (14 atoms, 256 k-points, spin-polarised): 23 s (1 k-point for the optics, 62 empty bands) and 4.6 min (82 empty bands, k·p interpolation between the k-points) on 16 vCPUs (AMD EPYC).", "Together these used 1.8 vCPU-hours."]}}